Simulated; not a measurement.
{"formula": "Cs2EuCl5", "space_group": "Pnma", "property": "relaxed structure and formation energy", "method": {"name": "r²SCAN+rVV10", "program": "dft"}, "notes": ["The hull is built from a list of measured and predicted phases of these elements, in the same method. Most of those were relaxed by a learned potential and then loosely by DFT, which in a few left the potential's cell as it was.", "A label such as Cs1 counts that element's sites, in the structure's order.", "The formation energy is relative to bcc Cs, distorted bcc Eu (antiferromagnetic in r²SCAN+rVV10) and Cl₂ molecules.", "The relaxed crystal is itself among the listed phases, one from the Materials Project.", "r²SCAN puts Eu's filled 4f levels too high, which narrows the gap of a compound of divalent Eu or closes it, and its volume can be 5% too small. It also binds trivalent Eu too weakly, by about 0.6 eV for each Eu atom beyond its usual error, in our test against measurement.", "Beside the open 4f shell of trivalent Ce, Eu or Yb, the gap in r²SCAN+rVV10 usually opens at the 4f levels, and was 4 to 8 times too narrow in our tests on five oxides.", "r²SCAN+rVV10 can choose the wrong magnetic order, or give one to a crystal that really has none."], "caution": "Some of these results are doubtful; see the notes after them.", "structure": {"cell": {"a": 9.359, "b": 7.541, "c": 15.245}, "sites": [["Cs", "4c", 0.0312, 0.25, 0.2076], ["Cs", "4c", 0.3279, 0.25, 0.9187], ["Eu", "4c", 0.3134, 0.25, 0.5676], ["Cl", "4a", 0, 0, 0], ["Cl", "4c", 0.2038, 0.25, 0.4058], ["Cl", "4c", 0.4766, 0.25, 0.7083], ["Cl", "8d", 0.1538, 0.5142, 0.6222]], "relaxed_in": "r²SCAN+rVV10", "before_relaxation": {"source": "a calculated one from the Materials Project", "space_group": "Pnma", "cell": {"a": 9.579, "b": 7.667, "c": 15.415}, "sites": [["Cs", "4c", 0.029, 0.25, 0.2099], ["Cs", "4c", 0.3353, 0.25, 0.9216], ["Eu", "4c", 0.3177, 0.25, 0.5668], ["Cl", "4a", 0, 0, 0], ["Cl", "4c", 0.2048, 0.25, 0.4072], ["Cl", "4c", 0.473, 0.25, 0.7089], ["Cl", "8d", 0.1591, 0.5111, 0.6226]]}}, "values": {"formation_energy_eV_per_atom": -2.402, "energy_above_hull_meV_per_atom": 12, "cohesive_energy_eV_per_atom": 3.72, "band_gap_eV": 0.31, "gap_is_direct": true, "least_direct_gap_eV": 0.31, "density_g_per_cm3": 3.67, "volume_Å3_per_atom": 33.62, "magnetic_order": "ferromagnetic", "kind_of_order_is_decided_in_this_method": false, "net_moment_μB_per_formula_unit": 6.0, "dimensions_of_bonding": 3, "is_polar": false, "nearest_neighbours_Å": {"Eu–Cl": 2.63, "Cs–Cl": 3.43}, "neighbours": {"Cs1": "10 Cl at 3.43 to 3.77 Å", "Cs2": "10 Cl at 3.50 to 3.82 Å [1 more Cl at 4.42 Å]", "Eu": "6 Cl (3 at 2.63, 1 at 2.67 and 2 at 2.77 Å) [EuCl₆ octahedron, angles 84 to 99°]", "Cl1": "2 Eu at 2.77 Å (180° apart) and 4 Cs (2 at 3.70 and 2 at 3.81 Å)", "Cl2, Cl3 and Cl4": "1 Eu at 2.63 to 2.67 Å and 4 Cs at 3.43 to 3.82 Å"}, "lowest_mixture_of_other_formulas": [{"formula": "Cs3EuCl6", "space_group": "C2/c", "share_of_atoms": 0.795, "formation_energy_eV_per_atom": -2.408, "structure_is_by_analogy": true}, {"formula": "Eu2Cl5", "space_group": "C2/c", "share_of_atoms": 0.159, "formation_energy_eV_per_atom": -2.708, "structure_is_by_analogy": true}, {"formula": "CsCl3", "space_group": "Pnma", "share_of_atoms": 0.045, "formation_energy_eV_per_atom": -1.332, "structure_is_by_analogy": true}], "energy_above_that_mixture_meV_per_atom": 5}, "notes_on_the_results": {"notes": ["DFT reaches this structure both by itself and after a learned potential has taken the relaxation's first steps. No distortion of lower symmetry was looked for, except any that an order of spins or orbitals brings, so the crystal may be unstable against one.", "Through its 6 Cl, Eu shares corners with 2 Eu (Eu–Cl–Eu 180°). That count leaves out Cs.", "The crystal lies 12 meV per atom above another structure of this formula, one built by analogy with a form of Cs₂LaCl₅, in space group Pnma too but with its atoms arranged differently. That structure has a formation energy of −2.415 eV per atom and 32.5 Å³ per atom, and is listed with 32 atoms in its primitive cell. On its own mesh of k-points, that structure's gap is 0.3 eV in r²SCAN+rVV10 (a full calculation may find another magnetic order, and a gap that differs by about 1 eV).", "Its Eu has a moment of about 6 μB, which marks it as trivalent, or nearly so. The real trivalent ion has no moment in its ground state, since its orbital moment, which is left out here, cancels its spin. r²SCAN+rVV10 also puts its one empty majority-spin 4f level at or just above the Fermi level, which closes any real gap or makes it far too narrow.", "The magnetic order is undecided, since the lowest states are too close to rank with confidence.", "The gap depends on the order: in r²SCAN+rVV10 and on the same k-points, another state, with opposed spins and no net moment, has a gap that is 0.06 eV wider.", "The band gap is direct, at Γ. Both edges of the gap belong to the majority spin."], "on_the_method": {"known_error": "On compounds with a large volume per atom in our tests, it missed measured formation enthalpies by 0.06 eV per atom and volumes by 1.7% on average. Its competing phases and elements may have used any of our builds. Put on one zero, their energies agreed within 0.13 meV per atom in nine of ten, but about one magnetic run in fifty ended in another state."}}, "run_times": {"relaxation_and_ground_state": ["The learned potential PET-OMat, first guess at the structure, which DFT may not use (32 atoms): 13 s on 4 vCPUs (AMD EPYC).", "r²SCAN+rVV10 single point, 18 runs (spin-polarised): from 23 s (32 atoms, 12 k-points, light settings) to 77 s (32 atoms, 64 k-points) on 16 vCPUs (Intel Xeon), summing to 14 min.", "r²SCAN+rVV10 relaxation, 2 runs (32 atoms, spin-polarised): 40 s (12 k-points, 5 steps) and 69 s (16 k-points, 6 steps) on 16 vCPUs (Intel Xeon).", "r²SCAN+rVV10 single point with band energies, 2 runs (32 atoms, 36 k-points, spin-polarised): 74 s (bands at 9 k-points) and 4.0 min (bands at 59 k-points) on 16 vCPUs (Intel Xeon).", "Together these used 5.7 vCPU-hours."]}}